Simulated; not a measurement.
{"formula": "Fe2P2O7", "space_group": "P-1", "property": "orbital make-up of the electronic states", "method": {"name": "r²SCAN+U (U = 2.5 eV on Fe), with Löwdin's projections of the states", "program": "our DFT code", "known_error": "In our tests on eleven compounds of Cr to Ni, VASP's U, which acts on other orbitals than our DFT code's, gave the d states 1 to 9 points more of the valence edge, in one made the lowest empty state another band's, and moved the d states' centre up by up to 0.4 eV and the anion's p down by up to 0.6 in the five where those were compared, while another choice of orbitals often changes a share by 10 to 60% of itself."}, "notes": ["Our DFT code projects the states on free atoms' orbitals, made orthogonal by Löwdin's method, and our own script averages over energy, so counts and shares are approximate.", "A shell's centre is the mean energy of the middle 80% of its filled states, over all its element's atoms, and its marks are the means around their 10% and 90% points. Its count includes its share of the bonds, so a formally empty shell has one too.", "What a shell has below the lowest energy that is counted, as in the 2s bands of N, O and F, is left out, so its count can be short.", "Energies are from the valence-band top, and states are counted down to −12 eV. A shell may have gaps between its marks, so its centre is a mean and needn't be a level. Weight in a distant band can pull a mark far out, and the centre too.", "The U lowers the filled states of the shell that it acts on and raises the empty ones, so these figures depend on its size.", "The shares of the highest filled and the lowest empty state are means over any states that are degenerate with them. Those within 0.3 eV can differ, since a flatter band nearby can outweigh that state.", "The rest of the states lies in shells that aren't named, such as most elements' outer s, or in no orbital, as between the atoms. Most metals' empty p shells aren't projected on, so their neighbours' counts and shares take in part of that weight.", "The remaining notes are on the crystal's structure and ground state.", "In our tests on oxides, the gap in r²SCAN with a U missed measured ones by 0.5 eV on average, and was about as often too wide as too narrow.", "r²SCAN+U can choose the wrong magnetic order, or give one to a crystal that really has none."], "caution": "The crystal's structure or ground state is in some doubt; see the notes after the results.", "structure": {"cell": {"a": 4.503, "b": 5.253, "c": 5.525, "alpha": 103.7, "beta": 97.93, "gamma": 99.09}, "sites": [["Fe", "2i", 0.4826, 0.318, 0.6991], ["P", "2i", 0.0914, 0.784, 0.7868], ["O", "1a", 0, 0, 0], ["O", "2i", 0.2126, 0.3812, 0.3699], ["O", "2i", 0.2757, 0.9351, 0.6355], ["O", "2i", 0.2786, 0.6223, 0.9195]], "relaxed_in": "r²SCAN+U (U = 2.5 eV on Fe)", "starting_structure": "a measured one from the Crystallography Open Database"}, "values": {"filled_shells": {"Fe 3d": {"electrons_per_atom": 6.2, "centre_eV": -3.23, "lower_mark_eV": -6.1, "upper_mark_eV": -0.3}, "P 3p": {"electrons_per_atom": 0.9, "centre_eV": -6.87, "lower_mark_eV": -8.6, "upper_mark_eV": -3.7}, "O 2p": {"electrons_per_atom": 4.9, "centre_eV": -4.7, "lower_mark_eV": -8.0, "upper_mark_eV": -2.2}}, "shares_within_0.3_eV_of_the_valence_band_top_percent": {"Fe 3d": 92, "O 2p": 6, "the rest": 1}, "shares_within_0.3_eV_of_the_conduction_band_bottom_percent": {"Fe 3d": 92, "O 2p": 3, "P 3p": 1, "the rest": 5}, "shares_of_the_highest_filled_state_percent": {"Fe 3d": 91, "O 2p": 8, "the rest": 1}, "shares_of_the_lowest_empty_state_percent": {"Fe 3d": 83, "O 2p": 3, "P 3p": 1, "the rest": 13}}, "ground_state": {"method": "r²SCAN+U", "program": "our DFT code", "energy_above_hull_meV_per_atom": 0, "magnetic_order": "antiferromagnetic"}, "notes_on_the_results": {"notes": ["The remaining notes are on the crystal's structure and ground state.", "The electrons with a U may settle in several states, and this is the lowest that a search found in this cell."]}, "run_times": {"this_property": ["Our DFT code, r²SCAN+U single point with density of states (22 atoms, 90 k-points, 858-point k-mesh for the density of states, spin-polarised): 57 s on 16 vCPUs (AMD EPYC)."]}}